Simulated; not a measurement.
{"formula": "W2As3", "space_group": "C2/m", "property": "electric field gradients and quadrupole couplings", "method": {"name": "r²SCAN", "program": "dft", "known_error": "In our tests on 74 crystals, 83 quadrupole couplings of various elements lay typically 10% from the measured ones, and within 25% four times in five, though small ones can be far off."}, "notes": ["The gradients are for atoms at rest. Vzz is the tensor's principal value of largest size. A coupling is the size of eQVzz/h, for the isotope's tabulated quadrupole moment Q (Stone, IAEA, INDC(NDS)-0833, 2021). A site's number counts its element's sites in the structure's order.", "Spin–orbit coupling is left out, which can move the gradients at and beside W. In our tests it moved some heavy elements' by next to nothing, and Bi's in Bi₂Se₃ by over half.", "We haven't compared a gradient at W1 and W2 with measurement, so the known error doesn't cover it."], "caution": "Some of these results are doubtful; see the notes after them.", "structure": {"cell": {"a": 13.349, "b": 3.319, "c": 9.614, "beta": 124.84}, "sites": [["W", "4i", 0.1529, 0, 0.3726], ["W", "4i", 0.2522, 0, 0.1274], ["As", "4i", 0.0854, 0, 0.8136], ["As", "4i", 0.3752, 0, 0.4542], ["As", "4i", 0.3942, 0, 0.8688]], "relaxed_in": "r²SCAN", "starting_structure": "a calculated one from the Materials Project"}, "values": {"sites": {"W1": {"Vzz_1e21_V_per_m2": -12.7, "asymmetry": 0.84}, "W2": {"Vzz_1e21_V_per_m2": -21.6, "asymmetry": 0.56}, "As1": {"Vzz_1e21_V_per_m2": -8.45, "asymmetry": 0.01, "Vzz_axis": "towards a neighbouring W", "isotope": "75As", "quadrupole_coupling_size_MHz": 63.5, "highest_NQR_line_MHz": 31.8}, "As2": {"Vzz_1e21_V_per_m2": -7.48, "asymmetry": 0.36, "Vzz_axis": "at 45° to its shortest bond (to W)", "isotope": "75As", "quadrupole_coupling_size_MHz": 56.3, "highest_NQR_line_MHz": 28.7}, "As3": {"Vzz_1e21_V_per_m2": 12.9, "asymmetry": 0.34, "Vzz_axis": "towards a neighbouring As", "isotope": "75As", "quadrupole_coupling_size_MHz": 97.0, "highest_NQR_line_MHz": 49.4}}}, "ground_state": {"method": "r²SCAN", "program": "dft", "energy_above_hull_meV_per_atom": 0, "magnetic_order": "none"}, "notes_on_the_results": {"notes": ["By Löwdin's projections, As1's p orbital along the axis of Vzz holds 1.24 electrons, and the two across it 1.13 each on average; As2's p orbital along the axis of Vzz holds 1.22 electrons, and the two across it 1.13 each on average; As3's p orbital along the axis of Vzz holds 1.04 electrons, and the two across it 1.22 each on average. These counts move charge from anions to cations, so they compare only between sites with like neighbours, and to about 0.03 electron. In our tests an imbalance of under 0.2 electron followed the gradient poorly.", "At W1 and W2, a coarser mesh of k-points may change the gradient by up to a quarter, or by 0.04 × 10²¹ V/m² where it is small.", "Where the asymmetry is near 1, Vzz's sign and axis say little."]}, "run_times": {"this_property": ["r²SCAN single point with electric field gradients, 2 runs (10 atoms): 14 s (1,120 k-points) and 33 s (2,400 k-points) on 16 vCPUs (AMD EPYC).", "r²SCAN single point (10 atoms, 540 k-points): 13 s on 16 vCPUs (AMD EPYC).", "Together these used 16 vCPU-minutes."]}}